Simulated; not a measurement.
{"formula": "Na3HoTm2S6", "space_group": "C2/m", "property": "band gap", "method": {"name": "HSE06, without phonons or spin–orbit coupling", "program": "our DFT code", "known_error": "In our tests on six semiconductors with 4f electrons in the core, HSE06's gap was narrower than the measured one, mostly an edge of absorption, by 0.35 eV on average and by up to 0.6."}, "notes": ["HSE06's band edges were sought on its k-mesh, at points where the ground state's bands lie at or near their edges, and where its own levels pointed to a narrower gap. So a place that symmetry doesn't fix is usually taken from those bands, and is only rough.", "Real 4f levels can lie within the gap, and absorb light below it.", "Coordinates of k are in the reciprocal axes of the conventional cell.", "The remaining notes are on the crystal's structure and ground state.", "Ho and Tm are calculated as trivalent, with their 4f electrons held in the core, so those moments and levels are left out. Their PAW files are pslibrary's, regenerated with an added f projector that was set by agreement with VASP.", "Tm's empty 4f level may really lie below the conduction band, and narrow the gap."], "structure": {"cell": {"a": 6.797, "b": 11.775, "c": 6.985, "beta": 108.94}, "sites": [["Na", "2a", 0, 0, 0], ["Na", "4g", 0, 0.3335, 0], ["Ho", "2d", 0, 0.5, 0.5], ["Tm", "4h", 0, 0.1667, 0.5], ["S", "4i", 0.2398, 0, 0.726], ["S", "8j", 0.2431, 0.3322, 0.7259]], "relaxed_in": "r²SCAN", "starting_structure": "a calculated one from the Alexandria database"}, "values": {"band_gap_eV": 3.26, "gap_type": "indirect", "valence_top_at": "Γ", "conduction_bottom_at": "zone-boundary point k = (0.5, 0.5, −0.5)", "least_direct_gap_eV": 3.68, "least_direct_gap_at": "near k = (0, 0.86, 0)"}, "ground_state": {"method": "r²SCAN", "program": "our DFT code", "energy_above_hull_meV_per_atom": 0, "band_gap_eV": 2.72, "magnetic_order_without_4f_moments": "none"}, "run_times": {"this_property": ["Our DFT code, HSE06 single point with band energies (12 atoms, 36 k-points, bands at 4 k-points): 2.2 min on 16 vCPUs (Intel Xeon)."]}}